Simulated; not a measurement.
{"formula": "Sn2OF5", "space_group": "C2/m", "property": "infrared spectrum", "method": {"name": "r²SCAN, from the harmonic vibrations at Γ and the Born charges", "program": "dft", "known_error": "In our tests of r²SCAN on 200 measured infrared and Raman lines of 41 crystals, half of the frequencies were within 1.6% and nine in ten within 7%, soft ones worst, but no intensity was compared with a measurement."}, "notes": ["By symmetry, the optical modes are 12Ag + 9Bg, seen in Raman spectra alone; and 9Au + 15Bu, seen in infrared spectra alone.", "The lines are at their harmonic, transverse frequencies. Stability away from Γ wasn't calculated. Only some are described one by one, mostly the strongest. Intensities are areas, averaged over directions and for a mole of the formula as it's written. A relative one has the largest as 100, and is null where symmetry forbids the line. Brackets give the direction of the field that is absorbed. Only the main shares of the kinetic energy are given. A line with no motion named may still stretch bonds.", "The values leave out spin–orbit coupling.", "The remaining notes are on the crystal's structure and ground state.", "The gap of a halide in r²SCAN is typically 25 to 35% too narrow, by our tests."], "structure": {"cell": {"a": 9.185, "b": 6.685, "c": 8.33, "beta": 116.46}, "sites": [["Sn", "2a", 0, 0, 0], ["Sn", "2c", 0, 0, 0.5], ["Sn", "4i", 0.4718, 0, 0.1759], ["O", "4g", 0, 0.3053, 0], ["F", "4i", 0.1038, 0, 0.2609], ["F", "4i", 0.2225, 0, -0.0014], ["F", "4i", 0.2994, 0, 0.6473], ["F", "8j", 0.087, 0.2908, 0.7001]], "relaxed_in": "r²SCAN", "starting_structure": "a measured one from the Crystallography Open Database"}, "values": {"infrared_active_lines": 24, "strongest_line_cm-1": 604, "its_intensity_km_per_mol": 591, "total_intensity_km_per_mol": 2935, "highest_polar_longitudinal_frequency_cm-1": 693, "lines": [{"frequency_cm-1": 47, "symmetry": "Bg", "relative_intensity": null, "raman_active": true, "kinetic_energy": "F 85%"}, {"frequency_cm-1": 96, "symmetry": "Au (∥ b)", "relative_intensity": 21, "raman_active": false, "kinetic_energy": "Sn 64%, F 35%"}, {"frequency_cm-1": 97, "symmetry": "Bu (⊥ b)", "relative_intensity": 25, "raman_active": false, "kinetic_energy": "Sn 81%, F 16%"}, {"frequency_cm-1": 279, "symmetry": "Bu (⊥ b)", "relative_intensity": 23, "raman_active": false, "kinetic_energy": "O 48%, Sn 28%, F 24%"}, {"frequency_cm-1": 498, "symmetry": "Au (∥ b)", "relative_intensity": 33, "raman_active": false, "kinetic_energy": "F 82%", "motion": "stretches Sn–F"}, {"frequency_cm-1": 507, "symmetry": "Bu (⊥ b)", "relative_intensity": 80, "raman_active": false, "kinetic_energy": "F 84%", "motion": "stretches Sn–F"}, {"frequency_cm-1": 535, "symmetry": "Bu (⊥ b)", "relative_intensity": 78, "raman_active": false, "kinetic_energy": "F 73%, Sn 16%", "motion": "stretches Sn–F"}, {"frequency_cm-1": 569, "symmetry": "Bu (⊥ b)", "relative_intensity": 25, "raman_active": false, "kinetic_energy": "F 76%, Sn 24%", "motion": "stretches Sn–F"}, {"frequency_cm-1": 604, "symmetry": "Au (∥ b)", "relative_intensity": 100, "raman_active": false, "kinetic_energy": "O 89%", "motion": "stretches Sn–O"}, {"frequency_cm-1": 735, "symmetry": "Ag", "relative_intensity": null, "raman_active": true, "kinetic_energy": "O 93%", "motion": "stretches Sn–O"}], "all_absorbing_lines_cm-1": [63, 82, 88, 96, 97, 123, 130, 163, 174, 175, 187, 207, 216, 258, 277, 279, 326, 458, 498, 507, 535, 569, 602, 604], "their_relative_intensities": [8, 0, 9, 21, 25, 16, 1, 14, 3, 13, 2, 9, 0, 8, 3, 23, 5, 13, 33, 80, 78, 25, 6, 100]}, "ground_state": {"method": "r²SCAN", "program": "dft", "energy_above_hull_meV_per_atom": 0, "magnetic_order": "none"}, "notes_on_the_results": {"notes": ["The Born charges, as means over directions and each element's atoms, are 3.94 for Sn, −1.82 for O and −1.21 for F."]}, "run_times": {"this_property": ["r²SCAN DFPT Γ-point phonons, permittivity and Born charges with their ground state (16 atoms, 48 k-points, 384-point k-mesh for the field's response in a reduced basis): 8.2 min on 16 vCPUs (AMD EPYC)."]}}